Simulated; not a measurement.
{"formula": "La2Ni3RuSi4", "space_group": "P-4m2", "property": "plasma frequency and Fermi velocity", "method": {"name": "r²SCAN", "program": "The DFT code and BoltzTraP2 26.3.1", "known_error": "In our tests on 28 metals, its plasma frequencies missed the measured ones by 13% in the median and were mostly too high, most of all in the magnets Fe and FeSn, at 1.7 and 2.6 times the measured."}, "notes": ["BoltzTraP2 interpolated the bands from 765 irreducible k-points. The sums over the Fermi surface are at 300 K, without spin–orbit coupling. The plasma frequency is Drude's, unscreened. All electrons are taken to have one mean free path λ, which isn't calculated. Correlations that make electrons heavier are left out."], "values": {"plasma_frequency_eV": 3.57, "rms_fermi_velocity_1e5_m_per_s": 4.44, "resistivity_times_mean_free_path_1e-16_ohm_m2": 17.8, "lowest_plasma_frequency_eV": 1.57, "highest_plasma_frequency_eV": 4.23, "resistivity_times_mean_free_path_along_best_axis_1e-16_ohm_m2": 12.7, "resistivity_times_mean_free_path_along_worst_axis_1e-16_ohm_m2": 91.5}, "structure": {"cell": {"a": 4.068, "c": 9.894}, "sites": [["La", "2g", 0, 0.5, 0.2597], ["Ni", "1a", 0, 0, 0], ["Ni", "2g", 0, 0.5, 0.6201], ["Ru", "1b", 0.5, 0.5, 0], ["Si", "1c", 0.5, 0.5, 0.5], ["Si", "1d", 0, 0, 0.5], ["Si", "2g", 0, 0.5, 0.8735]], "relaxed_in": "r²SCAN", "starting_structure": "a calculated one from the Alexandria database"}, "ground_state": {"method": "r²SCAN", "program": "dft", "energy_above_hull_meV_per_atom": 5, "magnetic_order": "none"}, "notes_on_the_results": {"notes": ["The plasma frequency is 4.23 eV in the ab plane and 1.57 along c, with a root mean square of 3.57. On their own k-mesh, these sums have 0.40 states per eV and atom at the Fermi level.", "The resistivity times λ is 12.7 × 10⁻¹⁶ Ω m² in the ab plane and 91.5 along c, with a harmonic mean of 17.8."]}, "run_times": {"this_property": ["r²SCAN single point with band energies (10 atoms, 256 k-points, bands at 56 k-points): 20 s on 4 vCPUs (AMD EPYC).", "r²SCAN single point with band energies, 6 runs (10 atoms, 256 k-points): from 11 s (bands at 135 k-points) to 29 s (bands at 765 k-points) on 16 vCPUs (AMD EPYC), summing to 2.3 min.", "BoltzTraP2, band interpolation and Boltzmann transport, 4 runs (10 atoms, 6 bands): from 3 s (56 irreducible k-points) to 6 s (765 irreducible k-points) on 4 vCPUs (AMD EPYC), summing to 16 s.", "Together these used 39 vCPU-minutes."]}}